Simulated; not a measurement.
{"formula": "RhZn4", "space_group": "I4/m", "property": "plasma frequency and Fermi velocity", "method": {"name": "r²SCAN", "program": "The DFT code and BoltzTraP2 26.3.1", "known_error": "In our tests on 28 metals, its plasma frequencies missed the measured ones by 13% in the median and were mostly too high, most of all in the magnets Fe and FeSn, at 1.7 and 2.6 times the measured."}, "notes": ["BoltzTraP2 interpolated the bands from 1155 irreducible k-points. The sums over the Fermi surface are at 300 K, without spin–orbit coupling. The plasma frequency is Drude's, unscreened. All electrons are taken to have one mean free path λ, which isn't calculated. Correlations that make electrons heavier are left out."], "structure": {"cell": {"a": 6.085, "c": 3.677}, "sites": [["Rh", "2a", 0, 0, 0], ["Zn", "8h", 0.2048, 0.3981, 0]], "relaxed_in": "r²SCAN", "starting_structure": "a calculated one from the Alexandria database"}, "values": {"plasma_frequency_eV": 5.96, "rms_fermi_velocity_1e5_m_per_s": 7.72, "resistivity_times_mean_free_path_1e-16_ohm_m2": 10.9, "lowest_plasma_frequency_eV": 5.88, "highest_plasma_frequency_eV": 6.11, "resistivity_times_mean_free_path_along_best_axis_1e-16_ohm_m2": 10.3, "resistivity_times_mean_free_path_along_worst_axis_1e-16_ohm_m2": 11.2}, "ground_state": {"method": "r²SCAN", "program": "dft", "energy_above_hull_meV_per_atom": 40, "magnetic_order": "none"}, "notes_on_the_results": {"notes": ["The plasma frequency is 5.88 eV in the ab plane and 6.11 along c, with a root mean square of 5.96. On their own k-mesh, these sums have 0.31 states per eV and atom at the Fermi level.", "The resistivity times λ is 11.2 × 10⁻¹⁶ Ω m² in the ab plane and 10.3 along c, with a harmonic mean of 10.9."]}, "run_times": {"this_property": ["r²SCAN single point with band energies, 4 runs (5 atoms, 768 k-points): from 11 s (bands at 168 k-points) to 19 s (bands at 320 k-points) on 4 vCPUs (AMD EPYC), summing to 61 s.", "r²SCAN single point with band energies (5 atoms, 768 k-points, bands at 1,155 k-points): 10 s on 16 vCPUs (AMD EPYC).", "BoltzTraP2, band interpolation and Boltzmann transport, 3 runs (5 atoms, 4 bands): from 11 s (168 irreducible k-points) to 14 s (1,155 irreducible k-points) on 4 vCPUs (AMD EPYC), summing to 37 s.", "Together these used 9.2 vCPU-minutes."]}}